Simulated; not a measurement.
{"formula": "Ta6Nb3Pt", "space_group": "P2_1/m", "property": "plasma frequency and Fermi velocity", "method": {"name": "r²SCAN", "program": "The DFT code and BoltzTraP2 26.3.1", "known_error": "In our tests on 28 metals, its plasma frequencies missed the measured ones by 13% in the median and were mostly too high, most of all in the magnets Fe and FeSn, at 1.7 and 2.6 times the measured."}, "notes": ["BoltzTraP2 interpolated the bands from 9200 irreducible k-points. The sums over the Fermi surface are at 300 K, without spin–orbit coupling. The plasma frequency is Drude's, unscreened. All electrons are taken to have one mean free path λ, which isn't calculated. Correlations that make electrons heavier are left out."], "structure": {"cell": {"a": 7.986, "b": 4.694, "c": 9.858, "beta": 107.03}, "sites": [["Ta", "2e", 0.0432, 0.25, 0.3954], ["Ta", "2e", 0.2599, 0.25, 1.0003], ["Ta", "2e", 0.3456, 0.25, 0.3007], ["Ta", "2e", 0.4491, 0.25, 0.5962], ["Ta", "2e", 0.6415, 0.25, 0.1904], ["Ta", "2e", 0.8627, 0.25, 0.8028], ["Nb", "2e", 0.1592, 0.25, 0.703], ["Nb", "2e", 0.7468, 0.25, 0.4983], ["Nb", "2e", 0.9466, 0.25, 0.0974], ["Pt", "2e", 0.5618, 0.25, 0.8835]], "relaxed_in": "r²SCAN", "starting_structure": "a calculated one from the Alexandria database"}, "values": {"plasma_frequency_eV": 3.48, "rms_fermi_velocity_1e5_m_per_s": 2.99, "resistivity_times_mean_free_path_1e-16_ohm_m2": 13.5, "lowest_plasma_frequency_eV": 3.04, "highest_plasma_frequency_eV": 3.99, "resistivity_times_mean_free_path_along_best_axis_1e-16_ohm_m2": 11.1, "resistivity_times_mean_free_path_along_worst_axis_1e-16_ohm_m2": 17.2}, "ground_state": {"method": "r²SCAN", "program": "dft", "energy_above_hull_meV_per_atom": 40, "magnetic_order": "none"}, "notes_on_the_results": {"notes": ["The plasma frequency is 3.99 eV along a, 3.34 along b and 3.04 normal to the ab plane, with a root mean square of 3.48. On their own k-mesh, these sums have 0.92 states per eV and atom at the Fermi level.", "The resistivity times λ is 11.1 × 10⁻¹⁶ Ω m² at 4° from a, 13.6 along b and 17.2 at 4° from the normal to the ab plane, with a harmonic mean of 13.5."]}, "run_times": {"this_property": ["r²SCAN single point with band energies, 28 runs (20 atoms, 140 k-points): from 23 s (bands at 63 k-points) to 3.2 min (bands at 320 k-points) on 16 vCPUs, summing to 43 min.", "BoltzTraP2, band interpolation and Boltzmann transport, 4 runs (20 atoms): from 3 s (15 bands, 63 irreducible k-points) to 9 s (16 bands, 1,206 irreducible k-points) on 4 vCPUs (AMD EPYC), summing to 19 s.", "BoltzTraP2, band interpolation and Boltzmann transport, 2 runs (20 atoms, 16 bands): 56 s (3,219 irreducible k-points) and 4.0 min (9,200 irreducible k-points) on 32 vCPUs (AMD EPYC).", "Together these used 14 vCPU-hours."]}}